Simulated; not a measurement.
{"formula": "BaCu6Si2", "space_group": "P4/mmm", "property": "optical response and colour of a metal", "method": {"name": "r²SCAN", "program": "dft", "known_error": "In our tests on 21 metals, its reflectance near 633 nm missed the measured one by 4 percentage points in the median, but by 19 to 28 in copper, TiN and AuAl₂, and in an earlier test by 38 in VN."}, "notes": ["The spectrum is that of independent particles, without local fields or spin–orbit coupling. The free electrons' damping isn't calculated, but taken as 0.1 eV. The transitions between bands are smeared by 0.1 eV, and their lifetimes, which would smooth peaks and dips, are left out.", "A reflectance is a flat surface's at normal incidence, and the colour is that of its mirror reflection in daylight. They and ε are means over polarisations. The film is free-standing and has that mean ε, and the sunlight is AM1.5G. The sphere is far smaller than the wavelength, and a value for a range is a mean over photon energy.", "r²SCAN puts the filled d bands of Cu too high, so any transitions from them begin too low, in a true metal by some tenths of an eV.", "The lowest plasmon is taken as the first energy at which ε₁ rises through zero with an ε₂ under 2, or under 5 if that zero is sharp. The strongest peak of energy loss can lie far higher. Over 8 eV ε₁ often grazes zero, so the plasmon can be many eV wide, and another zero could have counted. Its energy hasn't been tested against measurement."], "values": {"unscreened_plasma_energy_of_free_electrons_eV": 5.06, "least_unscreened_plasma_energy_over_polarisations_eV": 3.2, "polarisation_of_plasmon_and_onset": "across c", "lowest_plasmon_eV": 12.41, "interband_onset_eV": null, "reflectance_percent": {"450 nm": 54, "550 nm": 59, "633 nm": 60, "650 nm": 61}, "permittivity_at_633_nm": {"ε1": -8.5, "ε2": 13}, "interband_ε2": {"0.5 eV": 61, "0.75 eV": 37, "1 eV": 26, "1.25 eV": 21, "1.5 eV": 20, "2 eV": 13, "3 eV": 6.1, "5 eV": 6.2}, "plasmonic_quality_−ε1/ε2_at_633_nm": 0.63, "colour_CIELAB": {"L*": 81, "a*": -2, "b*": 5, "C*": 5}, "sunlight_absorbed_by_an_opaque_piece_percent": 34, "daylight_through_a_10_nm_film_percent": 34, "width_of_hyperbolic_range_eV": 0.0, "absorption_of_a_small_sphere_in_water_um2_per_um3": {"400 to 700 nm": 28, "700 to 1350 nm": 5.7}, "mean_interband_ε2_from_800_to_2500_nm": 30}, "structure": {"cell": {"a": 4.127, "c": 8.785}, "sites": [["Ba", "1a", 0, 0, 0], ["Cu", "1b", 0, 0, 0.5], ["Cu", "1d", 0.5, 0.5, 0.5], ["Cu", "4i", 0, 0.5, 0.3396], ["Si", "2h", 0.5, 0.5, 0.2166]], "relaxed_in": "r²SCAN", "starting_structure": "a calculated one from the Alexandria database"}, "ground_state": {"method": "r²SCAN", "program": "dft", "energy_above_hull_meV_per_atom": 74, "magnetic_order": "none"}, "notes_on_the_results": {"notes": ["The free electrons' plasma energy is 5.06 eV (5.8 across c and 3.2 along c). The plasmon is given for light polarised across c, where the crystal conducts best. That polarisation's ε₁ first rises through zero at 4.08 eV, but with an ε₂ of 5.6 that is too damped to count as a plasmon. The lowest zero that is sharp, or has little loss, is the plasmon at 12.41 eV.", "Up to 8 eV, the mean ε₂ of the transitions between bands has a local peak of 6.7 at 4.7 eV. For light polarised across c, the ε₂ of the transitions between bands is already over 1 at 0.3 eV, the lowest energy that is looked at, so no onset is given. A clear window, in which it stays under 1 just above the plasmon, is looked for only where the plasmon lies under 5 eV.", "At 633 nm, by axis, ε is −4.6 + 11i across c and −16 + 18i along c. Depending on the polarisation, it reflects 54% across c and 73% along c, a contrast of 18 points by the unrounded values.", "The absorption of a small sphere of it in water has no strong, clear peak between 0.5 and 5 eV, but rises to 72 μm² per μm³ by 5 eV. The sphere's plasmon needs ε₁ near −3.5 and a small ε₂.", "From 3.59 eV to 4.08 eV, ε₁ is negative for one polarisation and positive for another, and that is the widest of several such stretches. But to count as hyperbolic it has to be larger in size than ε₂ in both, and no such range is 0.05 eV wide. Within that stretch it comes nearest at 3.86 eV, where ε is −0.70 + 6.0i across c and 0.61 + 5.1i along c."]}, "run_times": {"this_property": ["r²SCAN single point with independent-particle optics (9 atoms, 384 k-points, 192-point k-mesh for the optics, 120 bands, k·p interpolation between the k-points): 91 s on 4 vCPUs (Intel Xeon)."]}}